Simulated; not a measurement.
{"formula": "LiBa2N", "space_group": "P4_2/nmc", "property": "surface energy and work function", "of": {"face": "(1 1 0)", "termination": "Ba, with N at 0.15 Å beneath it as cut"}, "method": {"name": "r²SCAN+rVV10 on a slab", "program": "dft", "known_error": "In our r²SCAN tests on four faces of Fe and Ni, work functions were 0.25 to 1.0 eV too low, and Fe's mean surface energy matched measurement; other magnets' are untested."}, "notes": ["The slab was started in the crystal's magnetic order, and no other was tried at the face.", "The surface stress is rough: in our test on one face of a metal, it went from 0.8 to 1.9 N/m with the mesh and the thickness.", "Layers, chains or molecules can stay where the learned potential left them, with forces under the limit, so the outer atoms' moves are unsure.", "The cut breaks 4.4 Ba–N (2.70 Å) bonds per nm², for the two new faces together.", "The slab is bare and stoichiometric. A learned potential (PET-OMat) chose its cut and starting positions, from which r²SCAN+rVV10 relaxed it. A reconstruction may have been missed, and no other thickness was tried.", "The remaining notes are on the crystal's structure and ground state.", "r²SCAN+rVV10 can give a metal moments that are too large, or that the real one lacks, and can choose the wrong order."], "caution": "Some of these results are doubtful; see the notes after them.", "structure": {"origin_choice": 2, "cell": {"a": 8.051, "c": 15.969}, "sites": [["Li", "8g", 0.25, 0.5226, 0.0362], ["Ba", "8g", 0.25, 0.028, 0.641], ["Ba", "8g", 0.25, 0.5164, 0.3346], ["N", "8g", 0.25, 0.0022, 0.1615]], "relaxed_in": "r²SCAN+rVV10", "starting_structure": "a calculated one from the Materials Project", "slab": {"atoms": 64, "thickness_A": 11.4, "surface_cell": {"a": 11.39, "b": 15.97, "gamma": 90.0}}}, "values": {"surface_energy_J_per_m2": 0.3, "work_function_eV": 2.16, "tensile_surface_stress_averaged_over_directions_N_per_m": 0.1, "outer_atoms_move_out_from_slab_middle_A": {"Ba": 0.17}}, "ground_state": {"method": "r²SCAN+rVV10", "program": "dft", "energy_above_hull_meV_per_atom": 37, "magnetic_order": "ferromagnetic", "kind_of_order_is_decided_in_this_method": false}, "notes_on_the_results": {"notes": ["Those differ slightly, which adds to the error of any difference between the runs, and can by itself fail a check.", "Another cut of this face gives 0.32 J/m².", "The remaining notes are on the crystal's structure and ground state.", "The magnetic order is undecided, since a rougher run with opposed spins, which are slight within the atomic spheres, ended near or below parallel spins and wasn't followed up."]}, "run_times": {"this_property": ["The learned potential PET-OMat, first guess at the structure, which DFT may not use (32 atoms): 10 s on 4 vCPUs (AMD EPYC).", "The learned potential PET-OMat, screening and relaxations of candidate slabs, 4 runs: from 76 s (at most 96 atoms, 1 face) to 10 min (at most 96 atoms, 12 faces) on 16 vCPUs (AMD EPYC), summing to 21 min.", "r²SCAN+rVV10 relaxation in a fixed cell, 5 runs (spin-polarised, cell with vacuum): from 2.7 min (32 atoms, 25 k-points, 4 steps) to 14 min (64 atoms, 15 k-points, 9 steps) on 16 vCPUs (AMD EPYC), summing to 26 min.", "r²SCAN+rVV10 single point, 7 runs (spin-polarised): from 1.8 min (32 atoms, 49 k-points, cell with vacuum) to 6.4 min (64 atoms, 28 k-points, cell with vacuum) on 16 vCPUs (AMD EPYC), summing to 30 min.", "r²SCAN+rVV10 single point, 2 runs (32 atoms, 49 k-points, spin-polarised, cell with vacuum): 5.6 to 33 min each on 16 vCPUs (AMD EPYC).", "Together these used 31 vCPU-hours.", "These runs were for 5 cuts of its faces together."]}}